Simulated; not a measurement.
{"title": "Mn dissolved in TiSi", "series": ["Guests in TiSi, between the sites", "Guests in TiSi, on the Si site", "Guests in TiSi, on the Ti site", "Mn in silicides, between the sites", "Mn in silicides, on a metal's site", "Mn in silicides, on a non-metal's site"], "method": "Plane-wave PAW DFT in our DFT code, in a neutral periodic cell of the ideal crystal, of fixed size, at 0 K, with no zero-point energy or spin–orbit coupling. The learned potential PET-MAD-S 1.6 proposed starting structures, and gives none of the values. r²SCAN relaxed them with quicker settings: a 2×2×2 k-mesh, a smearing of 0.2 eV, coarser grids, larger cores for a host's late metals, and plane waves that fade out around 390 eV. r²SCAN's energies are single points at those structures, on a 6×6×5 mesh (interpolated from a coarser one) with that cutoff at 510 eV and a search for lower electronic and magnetic states, and are extrapolated from a smearing of 0.1 eV to none. PBEsol, RPBE and optB86b-vdW gave single points on the coarse mesh, with spin only where r²SCAN has moments and with those structures stretched to each one's own lattice, and take r²SCAN's correction for the mesh.", "definitions": "A solution energy is that of putting one guest atom in the crystal, and is positive where that costs energy. The guest comes from face-centred cubic Mn (not the measured α phase), begun antiferromagnetic, whose atoms' moments, in μB, are 3.7 in r²SCAN, 0.8 in PBEsol, 2.1 in RPBE and 1.3 in optB86b-vdW. A removed host atom goes to a reservoir at either of two limits. Each is where the host meets that pure element (hexagonal close-packed Ti; diamond-cubic Si) or, if that comes first, where the other element's vacancies cost nothing. Each method has its own limits, which are named as in r²SCAN. These are outer bounds, which ignore antisites, the host's other compounds and any that the guest would form. A relaxation volume is by how much the defect would swell the crystal at a fixed shape (which the bulk modulus also assumes), from the cell's pressure. The strain energy is roughly what that swelling would take off the solution energy, and hasn't been taken off. A route's highest saddle includes the making of any vacancy, and so is its activation energy in equilibrium, along its easiest direction. Routes and sites that aren't listed aren't compared, and may be lower.", "known_errors": "These solution energies haven't been checked against measurements. Interstitials' barriers in compounds haven't been checked against measurements. In compounds, activation energies were on average 51% off the measured ones, and 9 of 10 were too high. That misses our mark for the values. In tests, a final mesh 1.6 times as dense moved 9 solution energies by 0.03 eV on average (0.9% of their size, and 0.06 eV at most). Cells of twice the size moved 15 solution energies by 0.05 eV on average (1.4% of their size, and 0.19 eV at most). VASP in our DFT code's place moved 9 solution energies by 0.01 eV on average (0.3% of their size, and 0.03 eV at most).", "host": {"name": "TiSi", "structure": "FeB type", "space_group": "Pnma (62)", "r²SCAN lattice constants, Å": [6.507, 3.631, 4.99], "r²SCAN bulk modulus, GPa": 155, "supercell": "96 sites, at least 11.91 Å from their images", "formation energy, eV per atom": {"r²SCAN": -0.8, "PBEsol": -0.85, "RPBE": -0.74, "optB86b-vdW": -0.77}, "r²SCAN mean Bader charges, e": {"Ti": 1.26, "Si": -1.26}, "r²SCAN chemical potentials, in eV from the pure elements'": {"Ti-rich": {"Ti": 0.0, "Si": -1.61}, "Si-rich": {"Ti": -1.61, "Si": 0.0}}}, "sites": {"on the Ti site": {"solution energy, eV": {"against pure Ti": {"r²SCAN": 1.69, "PBEsol": 1.87, "RPBE": 1.61, "optB86b-vdW": 1.8}, "Ti-rich": {"r²SCAN": 1.69, "PBEsol": 1.87, "RPBE": 1.61, "optB86b-vdW": 1.8}, "Si-rich": {"r²SCAN": 0.08, "PBEsol": 0.16, "RPBE": 0.13, "optB86b-vdW": 0.26}}, "agreement": "r²SCAN, PBEsol, RPBE and optB86b-vdW put its value against pure Ti from 1.61 to 1.87 eV, a spread of 15% of r²SCAN's value.", "in r²SCAN": {"guest's nearest atoms' distances, Å": {"Si": [2.53, 2.54, 2.54, 2.55, 2.55, 2.73, 2.75], "Ti": [3.18, 3.18, 3.23, 3.23, 3.25, 3.25]}, "guest's Bader charge, e": 0.56, "guest's Bader volume, Å³": 12.2, "guest's moment, μB": 3.21, "relaxation volume, Å³": -1.5, "those distances in the perfect crystal, Å": {"Si": [2.56, 2.57, 2.57, 2.57, 2.57, 2.72, 2.76], "Ti": [3.19, 3.19, 3.23, 3.23, 3.23, 3.23]}, "guest's distance from the site, Å": 0.02, "largest move of a host atom, Å": 0.04, "strain energy of the fixed cell, eV": 0.0, "atoms around the guest (x y z from it, Å)": "Si -0.85 0.00 -2.38; Si 1.79 -1.80 0.09; Si -1.40 -1.80 1.13; Si 1.79 1.81 0.09; Si -1.40 1.81 1.13; Si -0.84 0.00 2.59; Si 2.39 0.00 -1.36; Ti -2.29 -1.81 -1.26; Ti -2.29 1.81 -1.26; Ti 0.97 -1.82 -2.48; Ti 0.97 1.83 -2.48; Ti 0.97 -1.82 2.51; Ti 0.96 1.82 2.51; Ti 3.25 0.00 1.23; Ti -3.26 0.00 1.23"}}, "on the Si site": {"solution energy, eV": {"against pure Si": {"r²SCAN": 2.03, "PBEsol": 2.12, "RPBE": 1.8, "optB86b-vdW": 1.91}, "Ti-rich": {"r²SCAN": 0.42, "PBEsol": 0.41, "RPBE": 0.32, "optB86b-vdW": 0.37}, "Si-rich": {"r²SCAN": 2.03, "PBEsol": 2.12, "RPBE": 1.8, "optB86b-vdW": 1.91}}, "agreement": "r²SCAN, PBEsol, RPBE and optB86b-vdW put its value against pure Si from 1.80 to 2.12 eV, a spread of 16% of r²SCAN's value.", "in r²SCAN": {"guest's nearest atoms' distances, Å": {"Si": [2.37, 2.37], "Ti": [2.57, 2.57, 2.58, 2.62, 2.62, 2.75, 2.76]}, "guest's Bader charge, e": -0.76, "guest's Bader volume, Å³": 16.7, "guest's moment, μB": 2.89, "relaxation volume, Å³": 3.6, "guest's moment in the other methods, μB": {"PBEsol": 0.92, "RPBE": 1.86, "optB86b-vdW": 1.2}, "those distances in the perfect crystal, Å": {"Si": [2.39, 2.39], "Ti": [2.56, 2.57, 2.57, 2.57, 2.57, 2.72, 2.76]}, "guest's distance from the site, Å": 0.04, "largest move of a host atom, Å": 0.06, "strain energy of the fixed cell, eV": 0.0, "atoms around the guest (x y z from it, Å)": "Si -0.51 1.80 1.44; Si -0.51 -1.80 1.44; Ti -1.39 1.85 -1.12; Ti -1.39 -1.85 -1.12; Ti 0.89 0.00 -2.42; Ti 1.85 1.85 0.12; Ti 1.85 -1.85 0.12; Ti -2.36 0.00 1.41; Ti 0.88 0.00 2.62; Si -3.16 0.00 -1.01; Si 3.24 0.00 -1.01"}}, "added, as an interstitial": {"solution energy, eV": {"r²SCAN": 3.2, "PBEsol": 2.7, "RPBE": 2.68, "optB86b-vdW": 2.66}, "agreement": "r²SCAN, PBEsol, RPBE and optB86b-vdW put it from 2.66 to 3.20 eV, a spread of 17% of r²SCAN's value.", "in r²SCAN": {"form": "The guest lies off the sites, 2.02 Å from the nearest.", "guest's nearest atoms' distances, Å": {"Ti": [2.26, 2.26, 2.29, 2.3], "Si": [2.28, 2.32, 2.42, 2.42]}, "guest's Bader charge, e": -0.74, "guest's Bader volume, Å³": 12.5, "guest's moment, μB": 0.0, "relaxation volume, Å³": 15.1, "atoms around the guest (x y z from it, Å)": "Ti 0.35 -2.04 -0.91; Ti 0.35 2.04 -0.91; Si -1.18 0.00 -1.95; Ti -2.23 0.00 0.53; Ti 1.42 0.00 1.81; Si 2.14 0.00 -0.89; Si -0.54 -1.78 1.55; Si -0.54 1.78 1.55; Si -1.15 0.00 3.06; Si 2.73 -1.86 0.53; Si 2.73 1.86 0.53", "strain energy of the fixed cell, eV": 0.08}}}, "compared": {"Ti-rich": {"lowest of these sites": {"r²SCAN": "Si site", "PBEsol": "Si site", "RPBE": "Si site", "optB86b-vdW": "Si site"}, "each route's highest saddle over the guest on its lowest site, eV": {"as an interstitial": {"r²SCAN": 4.13, "PBEsol": 3.56, "RPBE": 3.67, "optB86b-vdW": 3.53}, "by Ti vacancies": {"r²SCAN": 7.62, "PBEsol": 7.83, "RPBE": 7.13, "optB86b-vdW": 7.54}}, "lowest of these routes": {"r²SCAN": "as an interstitial", "PBEsol": "as an interstitial", "RPBE": "as an interstitial", "optB86b-vdW": "as an interstitial"}}, "Si-rich": {"lowest of these sites": {"r²SCAN": "Ti site", "PBEsol": "Ti site", "RPBE": "Ti site", "optB86b-vdW": "Ti site"}, "each route's highest saddle over the guest on its lowest site, eV": {"as an interstitial": {"r²SCAN": 4.47, "PBEsol": 3.81, "RPBE": 3.85, "optB86b-vdW": 3.64}, "by Ti vacancies": {"r²SCAN": 4.75, "PBEsol": 4.67, "RPBE": 4.35, "optB86b-vdW": 4.56}}, "lowest of these routes": {"r²SCAN": "as an interstitial", "PBEsol": "as an interstitial", "RPBE": "as an interstitial", "optB86b-vdW": "as an interstitial"}}}, "run_times": ["r²SCAN relaxation of the perfect supercell, in our DFT code (96 atoms): 67 s on 16 vCPUs (AMD EPYC).", "r²SCAN single points at the full cutoff, on the fine mesh with a search for lower electronic states, and on the coarse mesh, in our DFT code, 6 runs (96 to 97 atoms): 23 to 38 s each on one H100.", "single points in PBEsol, RPBE, optB86b-vdW, in our DFT code, 4 runs (96 to 97 atoms): 10 to 55 s each on one H100.", "relaxations of a reference crystal or molecule in each functional, in our DFT code, 8 runs (2 to 8 atoms): 6 to 78 s each on 8 vCPUs (AMD EPYC).", "a search for single sites' forms with the learned potential PET-MAD-S 1.6, which only proposes structures, 2 runs (96 atoms): 54 to 82 s each on 4 vCPUs (AMD EPYC, Intel Xeon).", "r²SCAN relaxations of one site, in our DFT code, 2 runs (96 atoms): 271 to 353 s each on 8 vCPUs (Intel Xeon 6975P-C, Intel Xeon Platinum 8488C).", "a search for forms and paths with the learned potential PET-MAD-S 1.6, which only proposes structures (97 atoms): 676 s on 8 vCPUs (AMD EPYC).", "a stretch of the search for the lowest path, which is many r²SCAN relaxations and elastic bands, in our DFT code (97 atoms): 399 s on one H100."]}